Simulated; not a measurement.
{"subject": "A step of wet etching: the Si–Si bond of Si(OH)–Si at a corner of a ten-atom cage cut from silicon and capped with H, as on a (111) face, attacked in water by H₂O₂ with F⁻, as an oxidant, with 3 further water molecules", "context": "The cluster is a free molecule that stands for one site of silicon, with no lattice to hold it. The etchant is met in buffered HF with H₂O₂. Clusters and etchants are crossed systematically, so this needn't be a workable etch, and one step's rate isn't a film's etch rate.", "cluster_smiles": "O[Si:1]12[SiH2][SiH]3[SiH2][SiH]([SiH2][SiH]([SiH2]3)[SiH2:2]1)[SiH2]2", "etchant_smiles": "[OH:3][OH:4].[F-]", "numbered_atoms": "1 is the centre, 2 leaves it, and 3 or an atom like it attacks, and parts from 4. Protons on N, O, S and halogens are free to move, so the names are of the starting forms.", "total_charge": -1, "method": {"search": "A learned potential (OrbMol-v2), with a correction for the solvent that we fitted to DFT, searched at random for the complexes, intermediates and saddles, with protons passing directly or by way of the other molecules. It kept only paths on which the named etchant breaks the named bond, though a water may bind the centre too, and which leave the cluster's other bonds whole. So an attack by another of the molecules, on another bond or on a capping group may be faster. Most of that search ran on a quicker network that we taught to copy the potential, which then refined the lowest. All structures are closed shells, so no path by way of radicals, or of the solid's own electrons and holes, was searched.", "structures_and_vibrations": "B3LYP-D4 in PySCF, in a C-PCM continuum of water with SMD's radii (but at least 2 Å for metals), then converged the lowest candidates, followed each saddle downhill to both its ends by relaxations in short steps, and gave the vibrations, by differences of its forces. Its basis is def2-SVP on H to F, and def2-TZVP on heavier atoms without the main groups' f functions, with diffuse functions on N, chalcogens and halogens. Every structure, vibration and energy here is from DFT or beyond. ", "energies": "Final energies are single points by PySCF, in the def2-TZVPD basis with density fitting, in SMD's continuum of water at 25 °C, with SMD18's radii for Br and I and at least 2 Å for each metal. Elements past Kr have def2's scalar-relativistic core potentials, and there is no other relativity, no spin–orbit coupling and no counterpoise correction. The second continuum is C-PCM, with 1.2 times the van der Waals radii (1.32 Å for H, and at least 2.4 Å for metals) and no surface tensions. The values in a vacuum are on the same structures. There most ions with two or more negative charges don't bind their last electrons, which only the basis holds in. CCSD(T) is a composite estimate of its basis limit in a vacuum, with ωB97M-V's solvation energy added: Hartree–Fock in quadruple zeta, MP2's correlation extrapolated from triple and quadruple zeta (both by PySCF), and Psi4's DLPNO-CCSD(T) less its local MP2 in triple zeta, with its normal cut-offs, but for a tight one on pairs and looser ones on triples. The bases are jun-cc-pV(n+d)Z for H, B to F and Al to Cl, cc-pwCVnZ for the d block, and aug-cc-pwCVnZ less its highest diffuse shell for the heavier p block, with core potentials from Cu on. The d block's outer cores and the heavier p block's d shells are correlated, and other cores are frozen. On 14 small reactions of ours, the local approximation was 0.014 eV (0.6% of their mean size) from canonical CCSD(T) on average, and at most 0.04 eV (3%), and bound every complex a little too weakly.", "charges_and_bond_orders": "Charges, Wiberg's bond orders (both in intrinsic atomic orbitals) and frontier levels are ωB97M-V's in SMD. Atoms are numbered by their lines in that point's own structure, and angles are in degrees.", "free_energies": "A free energy adds to each method's energy the zero-point and thermal terms of a rigid rotor and harmonic oscillator, with Grimme's free-rotor entropy for soft modes, at 1 mol/L. Each state is the lowest arrangement that was found for it, with no symmetry number or entropy of conformers, so values are for one bond. Changes of conformer and of hydrogen bonds, the moves of protons away from an intermediate's centre or within the reactants' and products' complexes, and a metal's uptake of water are all taken to be fast.", "barriers_and_rates": "The barrier is the largest rise in free energy along the path, from the separate reactants, their complex, or any intermediate that is reached before that rise's top. B3LYP-D4, with estimated thermal terms, judges which minima off the path are so reached. But where such a minimum seemed deep enough to raise the barrier, and its way in lay within about 30 kJ/mol of that top, ωB97M-V at 25 °C settles it for all methods. Every method's barrier is along the path that is lowest by ωB97M-V, which needn't be its own lowest. Rates are Eyring's, with no tunnelling or recrossing. The continuum is that of pure water at 25 °C at every temperature, which is a rough stand-in for a hot or concentrated bath, and its own entropy is counted in the energy. Bringing molecules together costs a gas's entropy here, so a barrier from the separate reactants probably grows too fast with temperature, by roughly 15 kJ/mol in 100 K, and these rates give no reliable activation energy."}, "known_errors": "These calculations missed their check against measurements, in every method. On 31 measured rates of molecules in water, ωB97M-V's barriers are 13 kJ/mol (17%) off on average, which is over a hundredfold in rate. It orders 49 of 53 clearly different pairs of molecules' rates rightly, but its differences are about as far off as the measured ones are large. Against 19 etch rates of Si, Ge and their compounds, each taken as one site's barrier, it's 27 kJ/mol (30%) off, and orders only 16 of 21 clear pairs rightly, so it doesn't predict selectivities. Its 22 activation energies are 30 kJ/mol (51%) too low on average. No molecule tested an oxidation, fluoride's attack on Si, or any bond of Si or Ge but Si–O, and nothing tested HfO₂, ZrO₂, a low-k film or any III–V compound but AlN. For Si–Si and Si–H bonds, ωB97M-V's barriers are 4 kJ/mol (5%) off on average against five etch rates of silicon, in baths with no oxidant. In our oxidations by peroxides, ωB97M-V is on average 14 kJ/mol (about 12% of the barrier) above CCSD(T) at 100 highest saddles whose O–O is over 1.7 Å, by up to 49, but on average level with it at 292 shorter ones. So a barrier with a long O–O is probably too high, and its choice between two mechanisms with unlike O–O lengths is unreliable. The products' complex is the lowest oxidised form that was found, which may lie further steps beyond the last saddle. In our own tests, three new searches in place of the one, with an earlier and less thorough way of following them up, moved 102 barriers by 4 kJ/mol (6%) on average, 13 of them by over 10, and by at most 26. Converging and vibrating the structures again in a triple-zeta basis on every atom moved 21 smaller cases' barriers by 1.2 kJ/mol (1.4%) on average, and by at most 4. The forces leave out the grid's response. Adding it, on a finer grid, moved 34 structures' free energies by 0.3 kJ/mol on average (0.4% of a typical barrier), and by at most 3.", "separate_reactants": {"about": "The zero of every level is the cluster alone at 1 mol/L, and the etchant together with its waters at 1 mol/L, each in the continuum. That leaves out the coming together of F⁻ and H₂O₂ from a dilute bath, whose free energy is −6 kJ/mol by ωB97M-V at 1 mol/L, from three waters round each. The etchant's waters are arranged as in a further search, for forms with fewer hydrogen bonds, whose softer vibrations lower the free energy. ", "cluster": {"centre": "Si2", "centre's_charge": 0.55, "centre's_neighbours": [{"atoms": "Si2–Si10", "group": "SiH₂(Si), which leaves", "length_ang": 2.346, "bond_order": 0.97, "charge": 0.21}, {"atoms": "Si2–O1", "group": "OH", "length_ang": 1.681, "bond_order": 0.74, "charge": -0.9, "hydrogen_bonds_accepted": 0, "angle_from_the_leaving_atom": 106}, {"atoms": "Si2–Si3", "group": "SiH₂(Si)", "length_ang": 2.354, "bond_order": 0.95, "charge": 0.19, "angle_from_the_leaving_atom": 109}, {"atoms": "Si2–Si11", "group": "SiH₂(Si)", "length_ang": 2.354, "bond_order": 0.95, "charge": 0.19, "angle_from_the_leaving_atom": 109}], "highest_filled_eV": -9.051, "lowest_empty_eV": 0.163}, "etchant_with_its_waters": {"molecules": "H₂O₂ + F⁻ + 3 H₂O", "highest_filled_eV": -10.671, "imaginary_modes_counted_as_real_per_cm": ["10i"]}}, "mechanism": "oxidation in several steps", "lowest_path_found": [{"point": "the reactants' complex", "molecules": "Si₁₀H₁₆O + H₂O₂ + F⁻ + 3 H₂O", "free_energy_at_25_C_kJ_per_mol": {"ωB97M-V": 25.6, "PBE0-D3(BJ)": 18.8, "r²SCAN-D4": 17.0, "LC-ωPBE-D3(BJ)": 28.4, "ωB97M-V in C-PCM": 21.1}, "energy_without_thermal_terms_by_ωB97M-V_kJ_per_mol": -54.8, "centre": "Si2", "centre's_charge": 0.55, "centre's_neighbours": [{"atoms": "Si2–Si10", "group": "SiH₂(Si), which leaves", "length_ang": 2.356, "bond_order": 0.94, "charge": 0.18}, {"atoms": "Si2–O1", "group": "OH", "length_ang": 1.668, "bond_order": 0.76, "charge": -0.9, "hydrogen_bonds_accepted": 1, "angle_from_the_leaving_atom": 112}, {"atoms": "Si2–Si3", "group": "SiH₂(Si)", "length_ang": 2.348, "bond_order": 0.96, "charge": 0.21, "angle_from_the_leaving_atom": 109}, {"atoms": "Si2–Si11", "group": "SiH₂(Si)", "length_ang": 2.353, "bond_order": 0.95, "charge": 0.19, "angle_from_the_leaving_atom": 108}]}, {"point": "saddle 1", "what": "Between the two ends of its descents, Si2–O13 forms and H35 moves from O13 to F14.", "unstable_mode_per_cm": "140i", "that_mode_mostly_changes": ["O13–H35", "F14–H35", "Si2–O13"], "free_energy_at_25_C_kJ_per_mol": {"ωB97M-V": 70.9, "PBE0-D3(BJ)": 74.8, "r²SCAN-D4": 63.1, "LC-ωPBE-D3(BJ)": 83.1, "ωB97M-V in C-PCM": 57.3}, "energy_without_thermal_terms_by_ωB97M-V_kJ_per_mol": -6.7, "note": "By ωB97M-V, with the thermal terms, it lies under a neighbouring minimum, and so is no barrier from that side.", "centre": "Si2", "centre's_charge": 0.71, "centre's_neighbours": [{"atoms": "Si2–Si10", "group": "SiH₂(Si), which leaves", "length_ang": 2.353, "bond_order": 0.93, "charge": 0.18}, {"atoms": "Si2–O1", "group": "OH", "length_ang": 1.707, "bond_order": 0.68, "charge": -0.86, "hydrogen_bonds_accepted": 1, "angle_from_the_leaving_atom": 118}, {"atoms": "Si2–Si3", "group": "SiH₂(Si)", "length_ang": 2.356, "bond_order": 0.93, "charge": 0.18, "angle_from_the_leaving_atom": 122}, {"atoms": "Si2–Si11", "group": "SiH₂(Si)", "length_ang": 2.467, "bond_order": 0.8, "charge": 0.04, "angle_from_the_leaving_atom": 94}, {"atoms": "Si2–O13", "group": "OH(O)", "length_ang": 2.036, "bond_order": 0.28, "charge": -0.46, "hydrogen_bonds_accepted": 0, "angle_from_the_leaving_atom": 88}], "other_changing_bonds": [{"atoms": "O13–H35", "length_ang": 1.206, "bond_order": 0.42}, {"atoms": "F14–H35", "length_ang": 1.139, "bond_order": 0.41}]}, {"point": "intermediate 1", "what": "an adduct", "molecules": "Si₁₀H₁₇O₃⁻ + HF + 3 H₂O", "free_energy_at_25_C_kJ_per_mol": {"ωB97M-V": 71.0, "PBE0-D3(BJ)": 72.0, "r²SCAN-D4": 57.7, "LC-ωPBE-D3(BJ)": 90.4, "ωB97M-V in C-PCM": 60.9}, "energy_without_thermal_terms_by_ωB97M-V_kJ_per_mol": -12.5, "centre": "Si2", "centre's_charge": 0.78, "centre's_neighbours": [{"atoms": "Si2–Si10", "group": "SiH₂(Si), which leaves", "length_ang": 2.379, "bond_order": 0.87, "charge": 0.14}, {"atoms": "Si2–O1", "group": "OH", "length_ang": 1.714, "bond_order": 0.67, "charge": -0.88, "hydrogen_bonds_accepted": 1, "angle_from_the_leaving_atom": 122}, {"atoms": "Si2–Si3", "group": "SiH₂(Si)", "length_ang": 2.36, "bond_order": 0.91, "charge": 0.17, "angle_from_the_leaving_atom": 120}, {"atoms": "Si2–Si11", "group": "SiH₂(Si)", "length_ang": 2.516, "bond_order": 0.71, "charge": 0.02, "angle_from_the_leaving_atom": 91}, {"atoms": "Si2–O13", "group": "O(O)", "length_ang": 1.861, "bond_order": 0.45, "charge": -0.55, "hydrogen_bonds_accepted": 1, "angle_from_the_leaving_atom": 84}]}, {"point": "saddle 2", "what": "Between the two ends of its descents, Si10–O12 forms, Si2–Si10 breaks, O12–O13 breaks and H18 moves from O1 to O13.", "unstable_mode_per_cm": "388i", "that_mode_mostly_changes": ["O12–O13", "Si10–O12"], "free_energy_at_25_C_kJ_per_mol": {"ωB97M-V": 91.1, "PBE0-D3(BJ)": 77.9, "r²SCAN-D4": 49.0, "LC-ωPBE-D3(BJ)": 117.5, "ωB97M-V in C-PCM": 77.1}, "energy_without_thermal_terms_by_ωB97M-V_kJ_per_mol": 17.9, "centre": "Si2", "centre's_charge": 0.8, "centre's_neighbours": [{"atoms": "Si2–Si10", "group": "SiH₂(Si), which leaves", "length_ang": 2.552, "bond_order": 0.62, "charge": 0.12}, {"atoms": "Si2–O1", "group": "OH", "length_ang": 1.771, "bond_order": 0.52, "charge": -0.88, "hydrogen_bonds_accepted": 2, "angle_from_the_leaving_atom": 159}, {"atoms": "Si2–Si3", "group": "SiH₂(Si)", "length_ang": 2.366, "bond_order": 0.91, "charge": 0.15, "angle_from_the_leaving_atom": 93}, {"atoms": "Si2–Si11", "group": "SiH₂(Si)", "length_ang": 2.364, "bond_order": 0.91, "charge": 0.14, "angle_from_the_leaving_atom": 95}, {"atoms": "Si2–O12", "group": "O(O)", "length_ang": 1.735, "bond_order": 0.63, "charge": -0.56, "hydrogen_bonds_accepted": 1, "angle_from_the_leaving_atom": 67}], "other_changing_bonds": [{"atoms": "Si10–O12", "length_ang": 2.471, "bond_order": 0.16}, {"atoms": "O12–O13", "length_ang": 1.618, "bond_order": 0.82}, {"atoms": "O13–H18", "length_ang": 3.436, "bond_order": 0}]}, {"point": "the products' complex", "molecules": "Si₁₀H₁₆O₂ + F⁻ + 4 H₂O", "free_energy_at_25_C_kJ_per_mol": {"ωB97M-V": -473.0, "PBE0-D3(BJ)": -450.7, "r²SCAN-D4": -469.4, "LC-ωPBE-D3(BJ)": -458.3, "ωB97M-V in C-PCM": -480.4}, "energy_without_thermal_terms_by_ωB97M-V_kJ_per_mol": -557.2, "centre": "Si2", "centre's_charge": 1.09, "centre's_neighbours": [{"atoms": "Si2–Si10", "group": "SiH₂(O)(Si), which leaves", "length_ang": 3.219, "bond_order": 0, "charge": 0.88}, {"atoms": "Si2–O1", "group": "OH", "length_ang": 1.643, "bond_order": 0.81, "charge": -0.91, "hydrogen_bonds_accepted": 1}, {"atoms": "Si2–Si3", "group": "SiH₂(Si)", "length_ang": 2.349, "bond_order": 0.93, "charge": 0.17}, {"atoms": "Si2–Si11", "group": "SiH₂(Si)", "length_ang": 2.36, "bond_order": 0.91, "charge": 0.14}, {"atoms": "Si2–O13", "group": "O(Si)", "length_ang": 1.648, "bond_order": 0.7, "charge": -1.0, "hydrogen_bonds_accepted": 0}]}], "barrier": {"at_25_C_kJ_per_mol": {"ωB97M-V": 91.1, "PBE0-D3(BJ)": 77.9, "r²SCAN-D4": 63.1, "LC-ωPBE-D3(BJ)": 117.5, "ωB97M-V in C-PCM": 77.1}, "range_over_the_methods_kJ_per_mol": 54.4, "that_range_as_percent_of_ωB97M-V's_barrier": 60, "by_ωB97M-V_it_runs": "from the separate reactants to saddle 2", "its_parts_by_ωB97M-V_kJ_per_mol": {"energy_in_a_vacuum": -64.0, "the_continuum": 81.9, "zero_point_energy": 5.0, "thermal_enthalpy": -5.9, "minus_T_times_entropy": 74.1}, "the_same_rise_by_the_structures'_B3LYP-D4_kJ_per_mol": 83.8}, "rates": [{"celsius": 25, "barrier_by_ωB97M-V_kJ_per_mol": 91.1, "log10_of_the_rate_per_second_with_1_mol_per_L_of_etchant_with_its_parts_together": {"ωB97M-V": -3.2, "PBE0-D3(BJ)": -0.8, "r²SCAN-D4": 1.7, "LC-ωPBE-D3(BJ)": -7.8, "ωB97M-V in C-PCM": -0.7}}, {"celsius": 80, "barrier_by_ωB97M-V_kJ_per_mol": 104.5, "log10_of_the_rate_per_second_with_1_mol_per_L_of_etchant_with_its_parts_together": {"ωB97M-V": -2.6, "PBE0-D3(BJ)": -0.6, "r²SCAN-D4": 1.5, "LC-ωPBE-D3(BJ)": -6.5, "ωB97M-V in C-PCM": -0.5}}], "net_reaction": {"about": "That bond's reaction with the neutral reagent, between separate molecules in the continuum with no explicit water, each at 1 mol/L but for water, which is pure. The path's own products may differ from these, as by taking up water. Against eight measured equilibria, ωB97M-V's net reactions are 28 kJ/mol (109%) too favourable for the four in which HF replaces a borate's OH, and 6 (47%) off on average for the rest.", "smiles": "OO + O[Si]12[SiH2][SiH]3[SiH2][SiH]([SiH2][SiH]([SiH2]3)[SiH2]1)[SiH2]2 >> O + O[Si]12O[SiH2][SiH]3[SiH2][SiH]([SiH2][SiH]([SiH2]3)[SiH2]1)[SiH2]2", "free_energy_at_25_C_kJ_per_mol": {"ωB97M-V": -499.2, "PBE0-D3(BJ)": -472.6, "r²SCAN-D4": -487.7, "LC-ωPBE-D3(BJ)": -488.0, "CCSD(T)": -504.8, "ωB97M-V in C-PCM": -501.5}, "energy_without_thermal_terms_by_ωB97M-V_kJ_per_mol": -513.9}, "other_saddles_or_held_points": {"about": "These are the structures' own B3LYP-D4 energies, with no thermal terms, above the reactants' complex. None is on the paths above.", "list": [{"between": ["the products' complex", "an adduct"], "is_a_saddle": true, "energy_kJ_per_mol": 72.8, "changing_bonds_ang": ["Si–Si 2.55", "Si–O 2.42", "O–O 1.61"]}, {"between": ["intermediate 1", "an adduct"], "is_a_saddle": true, "energy_kJ_per_mol": 80.6, "changing_bonds_ang": ["O–H 1.27", "O–H 1.15"]}, {"between": ["the reactants' complex", "the products' complex"], "is_a_saddle": true, "energy_kJ_per_mol": 89.6, "changing_bonds_ang": ["Si–Si 2.45", "Si–O 1.82", "Si–O 2.56", "O–O 1.67", "O–H 1.46", "F–H 1.00"]}]}, "starts_in_the_search": 8396, "series": ["A bond at a corner of a ten-atom cage cut from silicon and capped with H, as on a (111) face, in which what changes is the centre's groups", "Si–Si bonds of a centre with OH in cages cut from silicon, in which what changes is the site", "M(OH)–M′ in a ten-atom cage, as on a (111) face, in which what changes is the elements", "Si(OH)–Si at a corner of a ten-atom cage cut from silicon and capped with H, as on a (111) face with each etchant"], "structures_ang": {"the separate cluster": ["O -0.204 -1.137 -3.693", "Si -0.153 -0.662 -2.081", "Si -1.852 0.890 -1.586", "Si -1.662 1.619 0.638", "Si -1.861 -0.221 2.080", "Si -0.174 -1.782 1.607", "Si 1.921 -0.771 1.915", "Si 2.133 1.068 0.473", "Si 0.438 2.621 0.945", "Si 1.940 0.347 -1.755", "Si -0.368 -2.497 -0.622", "H -1.012 -1.572 -4.009", "H -1.753 2.056 -2.509", "H -3.186 0.258 -1.796", "H -2.740 2.609 0.932", "H -3.199 -0.854 1.909", "H -1.745 0.231 3.494", "H -0.305 -2.957 2.518", "H 2.060 -0.318 3.327", "H 3.004 -1.756 1.640", "H 3.468 1.706 0.664", "H 0.571 3.803 0.047", "H 0.571 3.095 2.350", "H 3.023 -0.627 -2.067", "H 2.088 1.509 -2.676", "H 0.688 -3.506 -0.920", "H -1.691 -3.151 -0.827"], "the reactants' complex": ["O -1.058 1.349 1.552", "Si 0.161 0.690 0.625", "Si 1.604 2.449 0.043", "Si 3.377 1.661 -1.279", "Si 4.570 0.033 -0.082", "Si 3.145 -1.747 0.473", "Si 2.292 -2.689 -1.500", "Si 1.085 -1.067 -2.692", "Si 2.519 0.705 -3.242", "Si -0.676 -0.286 -1.349", "Si 1.370 -0.956 1.794", "O -4.824 1.061 2.333", "O -4.900 1.068 0.893", "F -2.618 -0.142 2.809", "O -2.605 -2.482 1.678", "O -4.583 -1.554 -0.090", "O -2.966 2.813 0.277", "H -1.673 0.725 2.074", "H 2.145 3.086 1.277", "H 0.845 3.490 -0.707", "H 4.283 2.795 -1.623", "H 5.703 -0.471 -0.908", "H 5.139 0.633 1.157", "H 3.907 -2.780 1.234", "H 1.403 -3.837 -1.167", "H 3.413 -3.205 -2.334", "H 0.535 -1.673 -3.940", "H 1.778 1.735 -4.023", "H 3.638 0.207 -4.090", "H -1.483 0.711 -2.108", "H -1.567 -1.430 -1.015", "H 0.471 -2.093 2.141", "H 1.904 -0.394 3.067", "H -3.972 0.554 2.520", "H -4.223 1.758 0.632", "H -1.738 -2.592 1.260", "H -2.558 -1.599 2.137", "H -3.875 -1.938 0.473", "H -4.672 -0.633 0.234", "H -2.218 2.371 0.752", "H -3.077 3.670 0.716"], "saddle 1": ["O -1.278 -2.344 -0.706", "Si -0.237 -1.046 -0.323", "Si 1.639 -1.476 1.035", "Si 3.163 0.312 1.078", "Si 4.335 0.249 -0.951", "Si 2.774 0.430 -2.691", "Si 1.935 2.612 -2.533", "Si 0.678 2.757 -0.560", "Si 2.059 2.370 1.296", "Si -1.018 1.138 -0.717", "Si 1.044 -1.150 -2.429", "O -0.953 -0.060 2.265", "O -1.394 -1.079 1.353", "F -2.004 -2.934 2.648", "O -3.412 0.927 2.699", "O -4.784 -0.438 0.758", "O -3.711 -2.959 0.477", "H -1.101 -2.802 -1.540", "H 2.379 -2.637 0.453", "H 1.305 -1.862 2.435", "H 4.113 0.142 2.218", "H 5.334 1.354 -1.033", "H 5.085 -1.036 -1.037", "H 3.478 0.267 -4.000", "H 3.051 3.601 -2.538", "H 1.052 2.931 -3.692", "H 0.070 4.117 -0.445", "H 3.068 3.464 1.400", "H 1.254 2.392 2.550", "H -1.509 1.192 -2.129", "H -2.167 1.563 0.129", "H 1.705 -2.481 -2.637", "H 0.182 -0.980 -3.646", "H -1.817 0.405 2.453", "H -1.663 -2.041 2.029", "H -3.497 1.867 2.477", "H -3.923 0.451 1.994", "H -4.598 0.007 -0.083", "H -4.408 -1.350 0.647", "H -3.315 -3.120 1.358", "H -2.913 -2.753 -0.063"], "intermediate 1": ["O 1.546 -0.002 -1.708", "Si 0.577 0.298 -0.326", "Si -0.247 2.483 0.015", "Si -2.371 2.531 1.027", "Si -4.054 1.873 -0.465", "Si -3.555 -0.297 -1.189", "Si -3.811 -1.673 0.687", "Si -2.113 -1.115 2.202", "Si -2.383 1.109 2.891", "Si -0.017 -1.443 1.182", "Si -1.303 -0.321 -1.880", "O 2.904 1.671 0.493", "O 2.062 0.504 0.777", "F 5.802 -0.975 -0.231", "O 2.417 -2.645 -1.580", "O 3.690 -1.655 0.611", "O 4.273 0.723 -1.676", "H 2.490 0.262 -1.678", "H 0.604 3.379 0.853", "H -0.383 3.169 -1.307", "H -2.642 3.926 1.493", "H -5.390 1.948 0.195", "H -4.082 2.822 -1.616", "H -4.533 -0.707 -2.245", "H -5.154 -1.507 1.315", "H -3.675 -3.112 0.316", "H -2.200 -2.004 3.401", "H -1.282 1.489 3.824", "H -3.663 1.253 3.644", "H -0.128 -2.716 0.406", "H 0.944 -1.734 2.288", "H -1.303 0.554 -3.103", "H -1.100 -1.700 -2.444", "H 3.476 1.370 -0.256", "H 3.122 -0.842 0.739", "H 1.993 -1.771 -1.756", "H 1.681 -3.242 -1.373", "H 4.865 -1.288 0.173", "H 3.255 -2.135 -0.144", "H 4.979 0.152 -1.302", "H 4.710 1.368 -2.253"], "saddle 2": ["O -1.092 -1.077 2.068", "Si -0.822 -0.078 0.632", "Si -1.115 2.027 1.673", "Si 0.527 3.638 1.200", "Si 2.663 2.684 1.367", "Si 2.915 0.987 -0.231", "Si 2.495 1.837 -2.371", "Si 0.277 2.585 -2.414", "Si 0.184 4.431 -0.977", "Si -1.211 0.889 -1.698", "Si 1.398 -0.757 0.191", "O -2.133 -0.849 -0.204", "O -3.044 -1.930 0.583", "F -2.997 -6.064 0.366", "O -0.191 -3.647 2.269", "O -1.334 -2.953 -1.849", "O -0.914 -4.899 -0.014", "H -0.859 -0.670 2.916", "H -1.173 1.876 3.161", "H -2.438 2.590 1.269", "H 0.408 4.755 2.184", "H 3.702 3.734 1.167", "H 2.858 2.123 2.735", "H 4.308 0.452 -0.157", "H 2.712 0.757 -3.376", "H 3.439 2.944 -2.699", "H -0.059 3.033 -3.802", "H 1.212 5.449 -1.336", "H -1.148 5.097 -1.051", "H -2.556 1.535 -1.819", "H -1.153 -0.100 -2.820", "H 1.410 -1.647 -1.010", "H 1.969 -1.573 1.306", "H -0.631 -4.431 0.816", "H -2.599 -1.858 1.456", "H 0.773 -3.586 2.345", "H -0.500 -2.708 2.204", "H -2.123 -5.559 0.209", "H -0.502 -2.684 -2.267", "H -1.613 -2.168 -1.326", "H -1.044 -4.186 -0.694"], "the products' complex": ["O -1.881 0.727 -1.393", "Si -0.362 0.352 -0.891", "Si 1.146 1.759 -2.016", "Si 3.355 1.202 -1.451", "Si 3.737 -1.029 -2.075", "Si 2.351 -2.459 -0.835", "Si 2.928 -2.245 1.430", "Si 2.625 -0.048 2.198", "Si 3.793 1.473 0.841", "Si 0.339 0.480 2.249", "Si 0.091 -1.941 -1.213", "O -3.300 1.130 2.481", "O -0.213 0.696 0.714", "F -3.724 -0.913 -1.062", "O -3.156 -1.466 1.423", "O -5.615 0.833 -0.630", "O -3.512 2.546 0.031", "H -2.831 2.055 -0.477", "H 0.989 1.610 -3.490", "H 0.869 3.181 -1.664", "H 4.292 2.088 -2.203", "H 3.469 -1.190 -3.532", "H 5.162 -1.389 -1.832", "H 2.601 -3.870 -1.253", "H 4.357 -2.636 1.593", "H 2.108 -3.173 2.257", "H 3.152 0.049 3.592", "H 5.256 1.279 1.057", "H 3.460 2.865 1.255", "H -0.426 -0.611 2.906", "H 0.111 1.739 3.003", "H -0.761 -2.759 -0.302", "H -0.247 -2.316 -2.615", "H -3.214 0.210 2.143", "H -6.073 1.006 -1.466", "H -3.358 -1.304 0.461", "H -2.266 -1.846 1.434", "H -4.945 0.125 -0.839", "H -2.628 0.037 -1.280", "H -3.334 1.679 1.667", "H -4.343 2.076 -0.215"]}, "run_times": ["search by a learned potential (OrbMol-v2) plus a model of solvation (41 atoms): 1,224 s on 32 vCPUs (Intel Xeon).", "convergence of saddles, with the descents to their ends, by B3LYP-D4 in C-PCM water, in PySCF, 5 runs (41 atoms): 2,077 to 3,667 s each on 32 vCPUs (AMD EPYC, Intel Xeon).", "relaxation of the lowest candidates by B3LYP-D4 in C-PCM water, in PySCF, 3 runs (41 atoms): 1,461 to 1,766 s each on 32 vCPUs (AMD EPYC).", "vibrations by B3LYP-D4 in C-PCM water, in PySCF, 17 runs (27 to 41 atoms): 783 to 2,357 s each on 32 vCPUs (AMD EPYC, Intel Xeon).", "def2-TZVPD single points in PySCF, in four functionals in SMD water, and in ωB97M-V also in C-PCM and a vacuum, 6 runs (41 atoms): 1,180 to 1,653 s each on 16 vCPUs (AMD EPYC, Intel Xeon).", "search by a learned potential (OrbMol-v2) plus a model of solvation, 3 runs (14 to 28 atoms): 60 to 355 s each on 16 vCPUs (AMD EPYC).", "relaxation of the lowest candidates by B3LYP-D4 in C-PCM water, in PySCF, 2 runs (27 to 28 atoms): 78 to 476 s each on 16 vCPUs (AMD EPYC).", "relaxation of the lowest candidates by B3LYP-D4 in C-PCM water, in PySCF, 3 runs (3 to 14 atoms): 17 to 152 s each on 4 vCPUs (AMD EPYC).", "vibrations by B3LYP-D4 in C-PCM water, in PySCF, 3 runs (3 to 14 atoms): 7 to 247 s each on 4 vCPUs (AMD EPYC).", "search by a learned potential (OrbMol-v2) plus a model of solvation, 2 runs (3 to 4 atoms): 10 to 60 s each on 4 vCPUs (AMD EPYC).", "def2-TZVPD single points in PySCF, in four functionals in SMD water, and in ωB97M-V also in C-PCM and a vacuum, 2 runs (27 to 28 atoms): 598 to 723 s each on 8 vCPUs (AMD EPYC, Intel Xeon).", "def2-TZVPD single points in PySCF, in four functionals in SMD water, and in ωB97M-V also in C-PCM and a vacuum, 3 runs (3 to 14 atoms): 18 to 172 s each on 4 vCPUs (AMD EPYC)."]}